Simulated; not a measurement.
{"formula": "WS2", "space_group": "R3m", "property": "point defect", "of": {"defect": "Ta on W's site"}, "method": {"name": "HSE06 supercell at one k-point, with the atoms held where r²SCAN+rVV10 left them after a search in PBEsol, and corrected for its size", "program": "VASP 6.6.1, with our DFT code for the band gap and the permittivities, and pydefect 0.10.1 for the correction", "known_error": "Only two deep acceptors' levels were checked, which were 0.06 and 0.13 eV deeper than measured."}, "notes": ["Charges from +1 to −1 were calculated, in a supercell of 48 atoms whose images lie 9.6 Å apart. There, at one mean-value k-point, away from Γ, VASP relaxed eight defect structures with PBEsol, and then, with r²SCAN+rVV10, the best at each charge that the defect held. A relaxation stops, often at its first step in the second functional, once it is predicted to gain under 4 meV more in the first or 8 meV in the second, and that gain is counted. One that runs out of steps may have up to 50 meV left. The size correction (after Kumagai and Oba) uses a static permittivity of 5.5 to 13.4 by axis.", "Where Ta has a partly filled d or f shell, its levels are less sure, since its structures and spins are r²SCAN's, and a hybrid too can misplace such a shell.", "Only the nearest neighbours are listed, so longer bonds may be left out.", "A shallow level's depth isn't the hybrid's own, since the model takes its mass and permittivity from the study in r²SCAN.", "The remaining notes are on the crystal's structure and ground state.", "The gap in r²SCAN+rVV10 is typically 20 to 30% too narrow, by our tests.", "With spin–orbit coupling a gap in r²SCAN+rVV10 is usually too narrow, so it needn't be nearer the real one than the gap without."], "structure": {"cell": {"a": 3.172, "c": 18.714}, "sites": [["W", "3a", 0, 0, 0], ["S", "3a", 0, 0, 0.2499], ["S", "3a", 0, 0, 0.4168]], "relaxed_in": "r²SCAN+rVV10", "starting_structure": "a measured one from the Crystallography Open Database"}, "values": {"host_band_gap_eV": 1.61, "stable_charges": [0, -1], "transition_levels": [{"charges": "0/-1", "above_valence_band_eV": 0.09, "below_conduction_band_eV": 1.51, "kind": "shallow acceptor"}]}, "ground_state": {"method": "r²SCAN+rVV10", "program": "our DFT code", "energy_above_hull_meV_per_atom": 0, "magnetic_order": "none"}, "notes_on_the_results": {"notes": ["VASP then ran HSE06 on two of the defect's structures and on the perfect cell, with the atoms held. Those are the states that were stable in r²SCAN or might become so, and the hybrid hasn't tested any other charge. The valence-band top is the perfect cell's highest level, moved by r²SCAN's step from its k-point to the true top, and the gap of 1.6 eV is HSE06's by our DFT code. These values leave out spin–orbit coupling, which narrows the ground state's gap by 0.13 eV.", "As the Fermi level rises through the gap, the defect's charge goes from 0 to −1. (0/−1) is shallow: no deeper state of its hole was found, and a hydrogen-like model with a calculated band mass of 0.67 free-electron masses binds it by roughly 0.092 eV. No positive state was found to be stable in the gap.", "Counting from the valence-band top, the study from r²SCAN+rVV10's energies, in the same gap, has (0/−1) shallow, about 0.092 eV from the valence-band top by a hydrogen-like model.", "At a charge of −1, it has 6 S at 2.44 Å, where W had 6 S at 2.41 Å."]}, "run_times": {"this_property": ["Our DFT code, r²SCAN single point, 2 runs (3 atoms): 2 s (196 k-points) and 3 s (722 k-points) on 4 vCPUs (AMD EPYC).", "Our DFT code, r²SCAN single point with band energies, 3 runs (3 atoms): from 3 s (196 k-points, bands at 37 k-points) to 4 s (196 k-points, bands at 151 k-points) on 4 vCPUs (AMD EPYC), summing to 10 s.", "Our DFT code, HSE06 single point with band energies (3 atoms, 432 k-points, bands at 2 k-points): 15 s on 16 vCPUs (AMD EPYC).", "Our DFT code, r²SCAN DFPT Γ-point phonons, permittivity and Born charges with their ground state (3 atoms, 338 k-points, further k-points of its own for the field's response): 11 s on 4 vCPUs (AMD EPYC).", "pydefect, finite-size charge corrections, 9 runs: 1 to 2 s each on 4 vCPUs (AMD EPYC), summing to 16 s.", "Its runs, timed or not, include those on the perfect crystal, and the semilocal search for the defect's structures."]}}